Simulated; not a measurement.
{"formula": "NbNiTe5", "space_group": "Cmcm", "property": "plasma frequency and Fermi velocity", "method": {"name": "r²SCAN+rVV10", "program": "The DFT code and BoltzTraP2 26.3.1", "known_error": "In our tests on 28 metals, its plasma frequencies missed the measured ones by 13% in the median and were mostly too high, most of all in the magnets Fe and FeSn, at 1.7 and 2.6 times the measured."}, "notes": ["BoltzTraP2 interpolated the bands from 700 irreducible k-points. The sums over the Fermi surface are at 300 K, without spin–orbit coupling. The plasma frequency is Drude's, unscreened. All electrons are taken to have one mean free path λ, which isn't calculated. Correlations that make electrons heavier are left out."], "values": {"plasma_frequency_eV": 2.95, "rms_fermi_velocity_1e5_m_per_s": 5.95, "resistivity_times_mean_free_path_1e-16_ohm_m2": 36.4, "lowest_plasma_frequency_eV": 1.4, "highest_plasma_frequency_eV": 4.05, "resistivity_times_mean_free_path_along_best_axis_1e-16_ohm_m2": 21.3, "resistivity_times_mean_free_path_along_worst_axis_1e-16_ohm_m2": 115}, "structure": {"cell": {"a": 3.683, "b": 13.386, "c": 15.109}, "sites": [["Ni", "4a", 0, 0, 0], ["Nb", "4c", 0, 0.4891, 0.25], ["Te", "4c", 0, 0.8293, 0.25], ["Te", "8f", 0, 0.1006, 0.1441], ["Te", "8f", 0, 0.3957, 0.0743]], "relaxed_in": "r²SCAN+rVV10", "starting_structure": "a calculated one from the Materials Project"}, "ground_state": {"method": "r²SCAN+rVV10", "program": "dft", "energy_above_hull_meV_per_atom": 0, "magnetic_order": "none"}, "notes_on_the_results": {"notes": ["The plasma frequency is 4.05 eV along a, 2.78 along c and 1.40 along b, with a root mean square of 2.95. On their own k-mesh, these sums have 0.25 states per eV and atom at the Fermi level.", "The resistivity times λ is 21.3 × 10⁻¹⁶ Ω m² along a, 37.3 along c and 115 along b, with a harmonic mean of 36.4."]}, "run_times": {"this_property": ["r²SCAN+rVV10 single point with band energies, 7 runs (14 atoms, 225 k-points): from 20 s (bands at 54 k-points) to 58 s (bands at 700 k-points) on 16 vCPUs (AMD EPYC), summing to 4.2 min.", "BoltzTraP2, band interpolation and Boltzmann transport, 4 runs (14 atoms, 9 bands): from 3 s (54 irreducible k-points) to 6 s (700 irreducible k-points) on 4 vCPUs (Intel Xeon), summing to 15 s.", "Together these used 68 vCPU-minutes."]}}